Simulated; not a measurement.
{"formula": "Zr5Ir2Bi2", "space_group": "Cmce", "property": "relaxed structure and formation energy", "method": {"name": "r²SCAN", "program": "dft", "known_error": "On compounds other than oxides and halides in our tests, it missed measured formation enthalpies by 0.06 eV per atom and volumes by 1.6% on average. Its competing phases and elements may have used any of our builds. Put on one zero, their energies agreed within 0.13 meV per atom in nine of ten, but about one magnetic run in fifty ended in another state."}, "notes": ["A learned potential took the relaxation's first steps, and DFT finished it. No distortion of lower symmetry was looked for, except any that an order of spins or orbitals brings, so the crystal may be unstable against one.", "The values with spin–orbit coupling rest on a further run, with no atom moved. All the others leave it out.", "The hull is built from a list of measured and predicted phases of these elements, in the same method. Most of those were relaxed by a learned potential and then loosely by DFT, which in a few left the potential's cell as it was.", "In our tests the cohesive energies of 22 transition metals missed by 0.4 eV per atom on average, and a compound carries its elements' errors in proportion.", "Without spin–orbit coupling, which lowers free atoms of Tl, Pb, Bi and Po, the cohesive energy is too high.", "The states at the Fermi level are averaged over about 0.1 eV.", "A label such as Zr1 counts that element's sites, in the structure's order.", "The formation energy is relative to ω-Zr (lower in r²SCAN than its usual form), fcc Ir and rhombohedral Bi.", "Our list of phases has no other structure of this formula, so none was compared."], "structure": {"cell": {"a": 14.762, "b": 7.434, "c": 7.559}, "sites": [["Zr", "4a", 0, 0, 0], ["Zr", "16g", 0.1134, 0.1575, 0.3365], ["Ir", "8f", 0, 0.1402, 0.6297], ["Bi", "8d", 0.2089, 0, 0]], "relaxed_in": "r²SCAN", "before_relaxation": {"source": "a guess, made by putting other elements into another crystal's structure, and relaxing or resizing it with learned potentials", "space_group": "Cmce", "cell": {"a": 14.706, "b": 7.532, "c": 7.453}, "sites": [["Zr", "4a", 0, 0, 0], ["Zr", "16g", 0.113, 0.1665, 0.3336], ["Ir", "8f", 0, 0.1323, 0.6325], ["Bi", "8d", 0.2107, 0, 0]]}}, "values": {"formation_energy_eV_per_atom": -0.699, "energy_above_hull_meV_per_atom": 0, "cohesive_energy_eV_per_atom": 5.95, "band_gap_eV": 0.0, "states_at_fermi_level_per_eV_per_atom": 0.78, "unenhanced_sommerfeld_coefficient_mJ_per_K2_per_mol_of_atoms": 1.84, "density_g_per_cm3": 10.08, "volume_Å3_per_atom": 23.04, "magnetic_order": "none", "formation_energy_with_spin_orbit_eV_per_atom": -0.694, "band_gap_with_spin_orbit_eV": 0.0, "states_at_fermi_level_with_spin_orbit_per_eV_per_atom": 0.71, "dimensions_of_bonding": 3, "is_polar": false, "nearest_neighbours_Å": {"Zr–Ir": 2.74, "Zr–Bi": 3.08}, "neighbours": {"Zr1": "4 Ir (2 at 2.85 and 2 at 2.99 Å), 2 Bi at 3.08 Å and 8 Zr (4 at 3.26 and 4 at 3.29 Å)", "Zr2": "3 Ir (1 at 2.74, 1 at 2.78 and 1 at 2.79 Å), 3 Bi (2 at 3.13 and 1 at 3.16 Å) and 4 Zr at 3.26 to 3.41 Å", "Ir": "8 Zr at 2.74 to 2.99 Å and 1 Ir at 2.86 Å", "Bi": "7 Zr (1 at 3.08, 4 at 3.13 and 2 at 3.16 Å)"}, "shortest_distances_of_other_pairs_Å": {"Bi–Bi": 3.91}, "lowest_mixture_of_other_formulas": [{"formula": "ZrIr", "space_group": "Cmcm", "share_of_atoms": 0.37, "formation_energy_eV_per_atom": -0.972, "structure_is_from": "the Materials Project"}, {"formula": "Zr6IrBi2", "space_group": "P-62m", "share_of_atoms": 0.333, "formation_energy_eV_per_atom": -0.575, "structure_is_by_analogy": true}, {"formula": "ZrBi", "space_group": "Cmcm", "share_of_atoms": 0.296, "formation_energy_eV_per_atom": -0.477, "structure_is_from": "the Materials Project"}], "energy_above_that_mixture_meV_per_atom": -6}, "notes_on_the_results": {"notes": ["The relaxed crystal is itself among the listed phases, one built by analogy with a form of Zr₅Ga₂Bi₂.", "No lower state came from starting with parallel or opposed spins."]}, "run_times": {"relaxation_and_ground_state": ["The learned potential PET-MAD, first guess at the structure, which DFT may not use (18 atoms): 14 s on 4 vCPUs (AMD EPYC).", "r²SCAN single point, 2 runs (18 atoms): 30 s (90 k-points, light settings) and 45 s (36 k-points, spin-polarised) on 4 vCPUs.", "r²SCAN single point, 10 runs (18 atoms): from 11 s to 39 s (both of those: 90 k-points, spin-polarised, light settings) on 16 vCPUs, summing to 3.0 min.", "r²SCAN relaxation (18 atoms, 90 k-points, 7 steps): 19 s on 16 vCPUs (AMD EPYC).", "r²SCAN single point with band energies (18 atoms, 144 k-points, bands at 122 k-points): 28 s on 16 vCPUs (AMD EPYC).", "r²SCAN single point with density of states (18 atoms, 48 k-points, 384-point k-mesh for the density of states): 17 s on 16 vCPUs (AMD EPYC).", "r²SCAN+SOC single point with density of states (18 atoms, 48 k-points, 384-point k-mesh for the density of states): 41 s on 16 vCPUs (AMD EPYC).", "Together these used 82 vCPU-minutes."]}}